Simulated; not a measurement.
{"formula": "Ca2MnNb2O8", "space_group": "C2/c", "property": "electric field gradients and quadrupole couplings", "method": {"name": "r²SCAN+U (U = 1.7 eV on Mn)", "program": "dft", "known_error": "In our tests on 74 crystals, none a known magnet or with a U, 83 quadrupole couplings lay typically 10% from the measured ones, but small ones can be far off, and in four salts with nearly degenerate d orbitals Fe's Mössbauer splittings were mostly 1.6 to 3 times too large."}, "notes": ["The gradients are for atoms at rest. Vzz is the tensor's principal value of largest size. A coupling is the size of eQVzz/h, for the isotope's tabulated quadrupole moment Q (Stone, IAEA, INDC(NDS)-0833, 2021). A site's number counts its element's sites in the structure's order.", "The gradients are those of the magnetic state, whose order, uneven filling of the orbitals or slight distortion can give a site a gradient or an asymmetry that the structure's symmetry forbids. Where it makes a site's atoms differ, the largest is given. An NQR line leaves out the hyperfine field of that order, which would split it.", "The remaining notes are on the crystal's structure and ground state.", "In our tests on oxides of divalent Mn or Ni, the gap in r²SCAN with a U was mostly too narrow, by up to 1.8 eV.", "r²SCAN+U can choose the wrong magnetic order, or give one to a crystal that really has none."], "caution": "Some of these results are doubtful; see the notes after them.", "structure": {"cell": {"a": 19.029, "b": 6.287, "c": 5.468, "beta": 91.53}, "sites": [["Ca", "8f", 0.2093, 0.1846, 0.2439], ["Mn", "4e", 0, 0.146, 0.25], ["Nb", "8f", 0.1132, 0.3475, 0.7571], ["O", "8f", 0.0581, 0.1506, 0.5905], ["O", "8f", 0.0721, 0.3757, 0.0889], ["O", "8f", 0.1842, 0.4406, 0.51], ["O", "8f", 0.1843, 0.1481, 0.8453]], "relaxed_in": "r²SCAN+U (U = 1.7 eV on Mn)", "starting_structure": "a calculated one from the Materials Project"}, "values": {"sites": {"Ca": {"Vzz_1e21_V_per_m2": 4.07, "asymmetry": 0.73, "isotope": "43Ca", "quadrupole_coupling_size_MHz": 4.01, "highest_NQR_line_MHz": 0.811}, "Mn": {"Vzz_1e21_V_per_m2": -3.22, "asymmetry": 0.15, "isotope": "55Mn", "quadrupole_coupling_size_MHz": 25.7, "highest_NQR_line_MHz": 7.66}, "Nb": {"Vzz_1e21_V_per_m2": 2.85, "asymmetry": 0.22, "Vzz_axis": "at 17° to its shortest bond (to O)", "isotope": "93Nb", "quadrupole_coupling_size_MHz": 22.1, "highest_NQR_line_MHz": 3.66}, "O1": {"Vzz_1e21_V_per_m2": -1.83, "asymmetry": 0.81, "isotope": "17O", "quadrupole_coupling_size_MHz": 1.13, "highest_NQR_line_MHz": 0.308}, "O2": {"Vzz_1e21_V_per_m2": 2.04, "asymmetry": 0.78, "isotope": "17O", "quadrupole_coupling_size_MHz": 1.26, "highest_NQR_line_MHz": 0.347}, "O3": {"Vzz_1e21_V_per_m2": -2.81, "asymmetry": 0.58, "isotope": "17O", "quadrupole_coupling_size_MHz": 1.74, "highest_NQR_line_MHz": 0.493}, "O4": {"Vzz_1e21_V_per_m2": 1.53, "asymmetry": 0.88, "isotope": "17O", "quadrupole_coupling_size_MHz": 0.947, "highest_NQR_line_MHz": 0.255}}}, "ground_state": {"method": "r²SCAN+U", "program": "dft", "energy_above_hull_meV_per_atom": 70, "magnetic_order": "antiferromagnetic"}, "notes_on_the_results": {"notes": ["By Löwdin's projections, Nb's d orbitals hold 3.06 electrons, and dxy + dx²−y² − (dxz + dyz)/2 − dz² is −0.06, with z along the axis of Vzz. These counts move charge from anions to cations, so they compare only between sites with like neighbours, and to about 0.03 electron. A positive imbalance makes Vzz more positive, but uneven p orbitals, which aren't counted, often outweigh it.", "Where the asymmetry is near 1, Vzz's sign and axis say little."]}, "run_times": {"this_property": ["r²SCAN+U single point with electric field gradients (52 atoms, 60 k-points, spin-polarised): 65 s on 16 vCPUs (AMD EPYC).", "r²SCAN+U single point (52 atoms, 60 k-points, spin-polarised): 1.9 min on 16 vCPUs (AMD EPYC).", "Together these used 48 vCPU-minutes."]}}